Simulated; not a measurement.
{"formula": "Ni6AuZn2", "space_group": "C2/m", "property": "relaxed structure and formation energy", "method": {"name": "r²SCAN", "program": "dft", "known_error": "On magnetic metals in our tests, it missed measured formation enthalpies by 0.08 eV per atom and volumes by 2% on average. Its competing phases and elements may have used any of our builds. Put on one zero, their energies agreed within 0.13 meV per atom in nine of ten, but about one magnetic run in fifty ended in another state."}, "notes": ["A learned potential took the relaxation's first steps, and DFT finished it. No distortion of lower symmetry was looked for, except any that an order of spins or orbitals brings, so the crystal may be unstable against one.", "The values with spin–orbit coupling rest on a further run, with no atom moved and the spins started along c. All the others leave it out.", "The hull is built from a list of measured and predicted phases of these elements, in the same method. Most of those were relaxed by a learned potential and then loosely by DFT, which in a few left the potential's cell as it was.", "In our tests the cohesive energies of 22 transition metals missed by 0.4 eV per atom on average, and a compound carries its elements' errors in proportion.", "The states at the Fermi level are averaged over about 0.1 eV.", "A label such as Ni1 counts that element's sites, in the structure's order.", "The formation energy is relative to ferromagnetic fcc Ni, fcc Au and hcp Zn.", "Our list of phases has no other structure of this formula, so none was compared.", "r²SCAN can give a metal moments that are too large, or that the real one lacks, and can choose the wrong order."], "caution": "Some of these results are doubtful; see the notes after them.", "structure": {"cell": {"a": 7.988, "b": 3.627, "c": 7.69, "beta": 107.66}, "sites": [["Ni", "4i", 0.0057, 0, 0.3466], ["Ni", "4i", 0.3389, 0, 0.1283], ["Ni", "4i", 0.3396, 0, 0.4493], ["Au", "2a", 0, 0, 0], ["Zn", "4i", 0.3219, 0, 0.765]], "relaxed_in": "r²SCAN", "before_relaxation": {"source": "a calculated one from the Alexandria database", "space_group": "C2/m", "cell": {"a": 8.061, "b": 3.692, "c": 7.755, "beta": 107.36}, "sites": [["Ni", "4i", 0.0065, 0, 0.3467], ["Ni", "4i", 0.3393, 0, 0.1276], ["Ni", "4i", 0.3393, 0, 0.4487], ["Au", "2a", 0, 0, 0], ["Zn", "4i", 0.3211, 0, 0.7648]]}}, "values": {"formation_energy_eV_per_atom": -0.06, "energy_above_hull_meV_per_atom": 57, "cohesive_energy_eV_per_atom": 3.87, "band_gap_eV": 0.0, "states_at_fermi_level_per_eV_per_atom": 0.93, "unenhanced_sommerfeld_coefficient_mJ_per_K2_per_mol_of_atoms": 2.18, "density_g_per_cm3": 10.64, "volume_Å3_per_atom": 11.79, "magnetic_order": "ferromagnetic", "kind_of_order_is_decided_in_this_method": false, "net_moment_μB_per_formula_unit": 2.49, "formation_energy_with_spin_orbit_eV_per_atom": -0.067, "band_gap_with_spin_orbit_eV": 0.0, "states_at_fermi_level_with_spin_orbit_per_eV_per_atom": 0.92, "dimensions_of_bonding": 3, "is_polar": false, "nearest_neighbours_Å": {"Ni–Ni": 2.39, "Ni–Zn": 2.47, "Ni–Au": 2.58}, "neighbours": {"Ni1": "8 Ni at 2.39 to 2.55 Å, 3 Zn (1 at 2.49 and 2 at 2.58 Å) and 1 Au at 2.65 Å [cuboctahedron]", "Ni2": "5 Ni (1 at 2.47, 2 at 2.55 and 2 at 2.74 Å), 4 Zn (2 at 2.50, 1 at 2.58 and 1 at 2.76 Å) and 3 Au (1 at 2.58 and 2 at 2.59 Å) [cuboctahedron]", "Ni3": "9 Ni at 2.44 to 2.57 Å and 3 Zn (1 at 2.47 and 2 at 2.53 Å) [cuboctahedron]", "Au": "8 Ni (2 at 2.58, 4 at 2.59 and 2 at 2.65 Å) and 4 Zn at 2.65 Å [cuboctahedron]", "Zn": "10 Ni at 2.47 to 2.76 Å and 2 Au at 2.65 Å [cuboctahedron]"}, "shortest_distances_of_other_pairs_Å": {"Au–Au": 3.63, "Zn–Zn": 3.63}, "lowest_mixture_of_other_formulas": [{"formula": "Ni", "share_of_atoms": 0.481}, {"formula": "NiZn", "space_group": "P4/mmm", "share_of_atoms": 0.37, "formation_energy_eV_per_atom": -0.254, "structure_is_from": "the Materials Project"}, {"formula": "Au3Zn", "space_group": "Cmce", "share_of_atoms": 0.148, "formation_energy_eV_per_atom": -0.149, "structure_is_from": "the Materials Project"}], "energy_above_that_mixture_meV_per_atom": 57}, "notes_on_the_results": {"notes": ["Another state ties with parallel spins, which are shown by convention.", "The magnetic order is undecided, since the lowest states are too close to rank with confidence."]}, "run_times": {"relaxation_and_ground_state": ["The learned potential PET-OMat, first guess at the structure, which DFT may not use (9 atoms): 8 s on 4 vCPUs (Intel Xeon).", "r²SCAN single point, 2 runs (9 atoms): 14 s (80 k-points, spin-polarised) and 16 s (480 k-points, light settings) on 4 vCPUs (Intel Xeon).", "r²SCAN single point, 24 runs (spin-polarised): from 8 s (9 atoms, 480 k-points, light settings) to 6.5 min (36 atoms, 180 k-points, light settings) on 16 vCPUs, summing to 23 min.", "r²SCAN relaxation, 2 runs (spin-polarised): 14 s (9 atoms, 384 k-points, 5 steps) and 53 s (18 atoms, 540 k-points, 4 steps) on 16 vCPUs (AMD EPYC).", "r²SCAN single point, 13 runs (spin-polarised, light settings): from 46 s (18 atoms, 256 k-points) to 6.6 min (18 atoms, 240 k-points) on 16 vCPUs, summing to 33 min.", "r²SCAN single point (18 atoms, 256 k-points, spin-polarised, light settings): 6.3 min on 32 vCPUs (Intel Xeon).", "r²SCAN single point with band energies (9 atoms, 1,080 k-points, bands at 546 k-points, spin-polarised): 54 s on 16 vCPUs (Intel Xeon).", "r²SCAN single point with density of states (9 atoms, 192 k-points, 1,536-point k-mesh for the density of states, spin-polarised): 23 s on 16 vCPUs (Intel Xeon).", "r²SCAN+SOC single point with density of states (9 atoms, 192 k-points, 1,536-point k-mesh for the density of states): 2.1 min on 16 vCPUs (Intel Xeon).", "Together these used 20 vCPU-hours."]}}